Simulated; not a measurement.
{"material": "amorphous In₄₁Sn₃₆Ga₂₃ oxide", "nominal_atomic_percent": {"Ga": 8.58, "In": 15.3, "O": 62.69, "Sn": 13.43}, "how_its_cells_were_made": "The learned potential PET-MAD-S 1.6 cooled 6 melts of about 100 atoms (starting temperature 3600 to 4000 K) at 80 to 250 K/ps, with its pressure corrected to DFT's, to 45% of their starting temperature, and then to 300 K in a few ps. VASP, in r²SCAN+rVV10 without spin, then relaxed each glass's atoms and volume at 0 K. Springs kept the hot anions from pairing. So fast a quench leaves more disorder than a real glass has, and the composition may really crystallise or unmix.", "cell": "Number 1 of 6. One cell's values scatter about the glass's.", "atoms_in_the_cell": {"Ga": 9, "In": 15, "O": 62, "Sn": 13}, "structure": {"method": "A learned potential's quench, last relaxed in r²SCAN+rVV10 by our DFT code.", "cubic_cell_side_angstrom": 10.695, "positions_angstrom": {"Ga": [[3.97, 6.77, 3.15], [5.06, 3.68, 2.43], [8.23, 7.4, 4.17], [0.08, 9.01, 5.99], [7.96, 10.44, 6.43], [1.28, 3.7, 4.93], [5.75, 1.45, 0.78], [3.48, 2.67, 7.45], [5.51, 7.63, 6.07]], "In": [[5.52, 1.68, 5.47], [2.78, 1.16, 2.58], [9.04, 3.34, 6.42], [0.9, 9.18, 2.25], [3.98, 7.04, 8.82], [6.38, 4.93, 7.9], [2.79, 10.18, 5.28], [10.02, 1.12, 4.0], [0.33, 1.26, 7.6], [0.99, 9.0, 9.07], [6.07, 6.03, 0.48], [2.98, 2.94, 10.37], [8.23, 3.78, 2.94], [8.0, 9.79, 1.34], [4.39, 10.59, 8.39]], "O": [[10.58, 3.29, 8.0], [10.68, 7.97, 7.54], [0.18, 0.26, 9.47], [5.13, 3.4, 4.23], [8.61, 8.15, 0.18], [5.15, 5.35, 9.51], [7.57, 10.44, 10.0], [5.21, 3.41, 6.87], [2.47, 4.61, 0.9], [9.78, 7.25, 5.27], [4.26, 0.51, 3.9], [0.79, 5.27, 6.07], [2.96, 1.53, 8.84], [10.14, 7.75, 2.86], [4.6, 9.01, 5.26], [7.32, 7.71, 5.76], [7.46, 6.71, 8.59], [9.94, 5.68, 8.69], [4.65, 6.16, 6.98], [6.85, 0.16, 4.96], [6.38, 0.21, 2.03], [6.67, 3.1, 1.8], [0.19, 2.31, 5.58], [2.74, 4.07, 8.56], [8.36, 9.09, 7.66], [5.29, 6.4, 4.53], [7.45, 8.71, 3.11], [8.68, 2.14, 10.41], [8.16, 5.93, 2.95], [0.74, 8.21, 0.3], [1.27, 0.11, 3.75], [8.11, 5.23, 0.38], [8.84, 1.24, 7.34], [0.19, 4.79, 3.63], [6.33, 0.58, 7.5], [4.89, 5.46, 2.07], [6.01, 8.12, 0.12], [2.82, 3.52, 5.94], [7.83, 3.5, 8.38], [2.09, 7.18, 2.5], [0.08, 5.59, 1.02], [4.84, 0.0, 10.49], [8.07, 5.19, 6.39], [0.19, 3.41, 10.57], [4.19, 2.37, 1.41], [2.62, 10.04, 1.47], [9.9, 10.65, 1.79], [1.89, 6.53, 9.08], [3.82, 0.93, 6.53], [9.5, 10.17, 5.28], [2.82, 5.72, 4.34], [8.33, 2.56, 4.6], [1.58, 1.85, 0.99], [5.42, 8.55, 7.99], [1.29, 10.26, 6.88], [3.69, 7.15, 0.28], [2.03, 2.99, 3.35], [3.09, 9.06, 9.17], [5.86, 2.29, 9.85], [4.64, 8.44, 2.53], [9.92, 2.6, 2.29], [1.51, 8.38, 4.95]], "Sn": [[4.29, 4.83, 5.41], [5.74, 9.75, 3.65], [9.21, 4.1, 9.75], [7.14, 8.62, 9.2], [4.13, 9.07, 0.62], [0.89, 6.59, 4.26], [8.88, 6.95, 7.16], [10.41, 1.38, 0.39], [1.82, 6.51, 0.51], [7.43, 1.49, 8.92], [9.23, 6.72, 1.35], [1.06, 5.02, 8.02], [0.87, 3.81, 1.89]]}}, "density": {"method": "The volume that VASP's r²SCAN+rVV10 gave after the learned potential's quench.", "known_error": "It was 4% from the measured density (root mean square) in 45 oxide glasses and dense films.", "g_per_cm3": 6.63}, "thermal_conductivity": {"method": "Calculated by the harmonic theory of Allen and Feldman, in r²SCAN+rVV10 without spin, by our plane-wave PAW DFT code. That relaxed the cell's atoms again at its volume, to 0.003 eV/Å, and found its force constants by perturbation theory, at 500 eV and Γ. They were interpolated to 4×4×4 wavevectors, with the long-ranged forces of the Born charges. A mode's diffusivity sums its couplings to the others by the heat flux, and we gave that sum's delta function a Gaussian's standard deviation of 1.1 meV, which is four spacings of the lower half of the modes. The modes have Bose–Einstein statistics, and the structure is frozen at every temperature. Anharmonicity, the long free paths of sound waves, any electrons' heat and a film's interfaces are left out.", "known_error": "It usually reads low, and it failed its check on films. For about 55 bulk oxide glasses at room temperature, it gave a median 0.8 of the measured value, and 0.65 to 1.1 for eight in ten. About a quarter of those were measured as diffusivities, which we multiplied by our own heat capacities. For 19 oxide and nitride films the median was 0.8 too, but that range was 0.5 to 1.6, and it predicted the changes between one laboratory's films no better than assuming none. In–Zn and In–Ga–Zn oxides read 0.45 to 0.75, and no oxide of Hf or Zr could be checked. Other temperatures are nearly unchecked, and the cold values can be much lower still, as Si₃N₄'s was at 100 K.", "at_300_k_w_per_m_k": 0.856, "along_x_y_and_z_at_300_k_w_per_m_k": [0.756, 0.933, 0.881], "by_temperature_w_per_m_k": {"100 K": 0.455, "150 K": 0.614, "200 K": 0.725, "250 K": 0.802, "300 K": 0.856, "400 K": 0.922, "500 K": 0.958, "600 K": 0.979}}, "dielectric_response": {"method": "Perturbation theory in r²SCAN+rVV10 by our DFT code, on a shifted 2×2×2 mesh, with the ions' part from the harmonic modes at Γ. One soft mode can dominate that part in a cell.", "known_error": "These weren't themselves checked against measurements. In 356 oxide cells both constants were a median 2% above those of a method in VASP, whose static constant erred by about 25% against measured oxides. That one was 1.6 to 1.8 times too high for five of nine films with much La or Zr, and only 0.4 to 0.6 of the four highest measured constants, those of Nb₂O₅, SrTa₂O₆, LaLuO₃ and a bismuth borate.", "electronic_dielectric_constant": 4.33, "static_dielectric_constant": 15.5, "mean_born_charges_e": {"Ga": 3.08, "In": 3.35, "O": -2.12, "Sn": 4.09}}, "notes_on_the_results": {"remarks": ["1 of the 6 melts showed Bragg peaks at first, and ended amorphous only when cooled again, faster."]}, "run_times": ["r²SCAN+rVV10 relaxation, perturbation theory with a field and Allen–Feldman sums in our DFT code (99 atoms): 506 s on 16 vCPUs (AMD EPYC)."]}